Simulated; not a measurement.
{"title": "Electromigration barriers: the Sc vacancy on Al3Sc(111)", "crystal": {"formula": "Al3Sc", "structure": "L12", "space group": "Pm-3m (221)", "r²SCAN conventional cell's edges in Å, and its angles": [4.087, 4.087, 4.087, 90.0, 90.0, 90.0]}, "face": "An ideal cut, bare and relaxed, with no search for a reconstruction or segregation. It has Al and Sc outermost. Of the 5 densest lattice planes that were compared, this has the lowest r²SCAN surface energy, as the mean of a cut's two sides.", "method": "Plane-wave PAW DFT, in a periodic slab of 60 atoms, 9.6 Å thick, with its lowest layers held, about 15 Å of vacuum and a dipole correction, at the perfect crystal's lattice at 0 K, with no spin–orbit coupling or zero-point energy. The learned potential PET-MAD proposed the starting structures, and gives none of the values. Structures and vibrations are r²SCAN's, without spin, with 0.25 eV of Gaussian smearing and k-points about 0.21 Å⁻¹ apart. Energies are single points on an interpolated mesh that is twice as fine, extrapolated from 0.15 eV of smearing to none, each with a search for lower electronic and magnetic states at 0.36 Å⁻¹. PBEsol and RPBE take those structures, scaled to their own volumes of the crystal. The smooth cutoff's middle is 360 eV in r²SCAN and 360 eV in the others.", "lab_check": "This method missed its lab check. The main method differed from 11 measured barriers of a metal's own adatom, on faces of Al, Cu, Ir, Rh and W, by 22% on average (9 too high), and gave no value for 1 more. Our limit for passing is 20%. Vacancies, formation energies and compounds' faces are unchecked.", "our_tests": "In r²SCAN, on pure metals, larger slabs moved 47 defects' easiest barriers on average by 5% of their mean size (0.29 eV at most, and 8 by over 10%), their formation energies by 10% (0.22 eV, and 22), and 39 activation energies by 4% (0.28 eV, and 7). Denser k-points moved barriers and activation energies by under 1% on average, and δD's prefactor by up to twofold. Compounds' faces weren't tested so. A search can miss a lower form or route. ", "about": "As this defect travels it carries 1 Sc atom the other way. A migration barrier is the highest saddle of the lowest route found on which the defect advances without end, over the lowest form that has the same atoms, which needn't lie on that route. How much it carries depends on its number too, so the activation energy adds its formation energy, with atoms taken from or given to the bulk. That is an effective energy at 300 °C, with the chemical potentials that the bulk's single defects set at the exact composition. δD is its number per area in equilibrium, with its vibrations' entropy, times its diffusion coefficient and an atom's volume, on a terrace with no steps or thermal expansion. Neither δD nor the activation energy is given where it forms for under 0.15 eV in this slab, since a face with so cheap a defect wouldn't stay as it was cut. Rates are from classical harmonic transition-state theory, with the forms in equilibrium with each other, and are poor for barriers under about 0.15 eV. All methods use r²SCAN's vibrations of all the free atoms, in which any mode under 0.8 THz counts as that, but for a saddle's unstable one. Diffusion is that of a walk on the listed hops. A hop with no prefactor of its own takes that of r²SCAN's limiting one, and a form with no vibrations of its own takes the entropy of r²SCAN's lowest. The walk's count of parallel paths can be threefold off. The temperatures stand for a working chip, an accelerated test and the hottest step in making its wiring, at zero pressure. The current's force isn't calculated here. Lengths are in Å, volumes in Å³, charges in e and moments in μB. Bader charges are rough, and are left out where the program found their basins unstable.", "search": {"about": "The potential tried hops of near atoms of either element into an empty site, and of two in a chain where one alone fell back. The defect had to stay within about 5 Å across, with at most three further misplaced atoms or empty sites, and no deeper than 1.6 Å. It sought no saddle over 7 eV. r²SCAN screened the likely hops by single points, and refined the lowest routes by climbing-image elastic bands.", "on the potential": {"forms": 3, "elastic bands": 11}, "in r²SCAN": {"single points": 3, "relaxations": 2, "elastic bands": 0}}, "supercell": [[0.0, -10.0102, 0.0], [8.6691, 5.0051, 0.0], [0.0, 0.0, 24.0]], "top layers of the clean face, in r²SCAN": {"Al": {"mean Bader charge": -0.37}, "Sc": {"mean Bader charge": 1.32}}, "forms, with energies over each method's lowest": [{"form": 1, "energy, eV": {"r²SCAN": 0.0, "PBEsol": 0.0, "RPBE": 0.0}, "in r²SCAN": {"parts": [{"part": "Sc vacancy", "site's depth under the top": 0.2, "neighbours": {"Al": "3 at 2.74, 6 at 2.92"}, "neighbours in the perfect cell": {"Al": "3 at 2.85, 6 at 2.89"}, "neighbours' mean Bader charges": {"Al": -0.3}}], "structure": {"elements, in order": "Al18Sc6Al27Sc8", "positions": [[4.3345, -5.8393, 6.5], [5.7794, 1.6684, 6.5], [7.2242, 4.1709, 6.5], [1.4449, -7.5076, 8.8594], [2.8897, 0.0, 8.8594], [4.3345, 2.5025, 8.8594], [7.2242, -0.8342, 6.5], [0.0, -8.3418, 6.5], [1.4448, -5.8393, 6.5], [4.3345, -2.5026, 8.8594], [5.7794, -5.0051, 8.8594], [7.2242, -2.5026, 8.8594], [1.4449, -0.8342, 6.5], [2.8897, -3.3367, 6.5], [4.3345, -0.8342, 6.5], [7.2242, 2.5025, 8.8594], [0.0, -5.0051, 8.8594], [1.4448, -2.5026, 8.8594], [2.8897, 1.6684, 6.5], [0.0, 0.0, 8.8594], [5.7794, -3.3367, 6.5], [2.8897, -5.0051, 8.8594], [0.0, -3.3367, 6.5], [5.7794, 0.0, 8.8594], [4.335, 0.8286, 11.2203], [2.8851, -6.67, 11.2204], [1.438, 0.8302, 11.2327], [4.3615, -5.8458, 13.6186], [5.7873, 1.6949, 13.6187], [7.256, 4.1891, 13.7255], [1.4034, -7.4544, 15.9655], [2.9146, -0.0627, 15.9654], [4.3395, 2.5053, 16.0701], [7.231, -4.1749, 11.2327], [5.7839, -1.6649, 11.2204], [4.3339, -4.1765, 11.2203], [7.2431, -0.8542, 13.6187], [0.0, -8.3787, 13.7261], [1.4258, -5.8594, 13.6189], [4.33, -2.4996, 16.0705], [5.7547, -5.0683, 15.9648], [7.2662, -2.449, 15.9652], [1.4499, -4.1686, 11.2203], [-0.0001, -1.6605, 11.2327], [7.2191, 0.8364, 11.2203], [1.4129, -0.8159, 13.7257], [2.8816, -3.3103, 13.6186], [4.3074, -0.8406, 13.6187], [7.1575, 2.5122, 15.9651], [0.0003, -5.0105, 16.0701], [1.5116, -2.493, 15.9655], [5.7821, 3.3382, 11.2496], [2.9033, 1.6764, 13.5519], [0.0, -6.6768, 11.2499], [5.7656, -3.3288, 13.5522], [2.8901, -5.005, 15.9159], [2.8869, -1.6668, 11.2498], [-0.0001, -3.3528, 13.552], [5.7792, -0.0001, 15.916]]}}}, {"form": 2, "energy, eV": {"r²SCAN": 0.16, "PBEsol": 0.17, "RPBE": 0.15}, "in r²SCAN": {"parts": [{"part": "Al vacancy", "site's depth under the top": 0.0}, {"part": "Al on Sc's site", "site's depth under the top": 0.2}], "the parts' distances from each other, from an antisite's lattice site": [2.89]}}], "hops, with energies likewise": [], "directions": {"in any direction": "The search found no route that advances without end."}, "for reference, copper's vacancy on (111), calculated alike": {"migration barrier, eV": {"r²SCAN": 0.74, "PBEsol": 0.75, "RPBE": 0.63}, "activation energy, with its formation, eV": {"r²SCAN": 1.61, "PBEsol": 1.68}}, "run_times": ["r²SCAN relaxation of the crystal, and its stresses in each functional, in the DFT code (4 atoms): 18 s on 16 vCPUs (AMD EPYC).", "r²SCAN relaxation of the clean face in the DFT code (20 atoms): 9 s on 16 vCPUs (AMD EPYC).", "r²SCAN relaxation (60 atoms): 13 s on 16 vCPUs (AMD EPYC).", "r²SCAN single point, with a search for lower electronic states, in the DFT code (60 atoms): 79 s on 16 vCPUs (AMD EPYC).", "PBEsol single point, with a search for lower electronic states, in the DFT code (60 atoms): 48 s on 16 vCPUs (AMD EPYC).", "RPBE single point, with a search for lower electronic states, in the DFT code (60 atoms): 50 s on 16 vCPUs (AMD EPYC).", "r²SCAN vibrations in the DFT code, 2 runs (59 to 60 atoms): 19 to 28 s each on one H200.", "search for forms and paths on a learned potential (59 atoms): 153 s on 16 vCPUs (AMD EPYC).", "r²SCAN single points on proposed structures in the DFT code (59 atoms): 37 s on 16 vCPUs (AMD EPYC).", "r²SCAN relaxation, 2 runs (59 atoms): 7 to 11 s each on one H200.", "r²SCAN single point, with a search for lower electronic states, in the DFT code, 2 runs (59 atoms): 13 to 17 s each on one H200.", "PBEsol single point, with a search for lower electronic states, in the DFT code, 2 runs (59 atoms): 11 to 18 s each on one H200.", "RPBE single point, with a search for lower electronic states, in the DFT code, 2 runs (59 atoms): 12 to 20 s each on one H200."]}